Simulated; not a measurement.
{"film": "amorphous In–Zn oxide (In:Zn = 1:2)", "defect": "one or two trapped holes", "series": "Trapped holes in amorphous In–Zn oxide (In:Zn = 1:2), from site to site", "method": "Plane-wave PAW DFT in our DFT code, at the one k-point (¼, ¼, ¼) and at the film's own fixed lattice. r²SCAN found the structures, with the middle of a smooth cutoff at 330 eV in the searches and then at 540 eV. HSE06, DD-PBE0 and HISS are single points at those structures, at 510 eV. DD-PBE0 has 1/ε∞ = 0.249 of exact exchange, by the film's calculated ε∞, and HISS is a double range-separated hybrid. An even number of electrons was relaxed without spin, and then tested for a lower magnetic state in r²SCAN, but not in the hybrids. \"HSE06, relaxed\" is no single point, but has each structure converged again in HSE06. At each charge DFT relaxed starting structures about the site. Where a first round of those gave a form of the wanted sort, with an even number of electrons, a learned potential proposed more. The lowest form of that sort was taken, which needn't be the lowest in the cell. Where hops were searched, it then settled, step by step, into any lower minimum that it reaches with its charge kept, either over less than 0.2 eV or, if that minimum is no hop away, by a way no higher than its lowest hop. The film wasn't annealed about it. No atom comes or goes, and charge 0 is the perfect film. At +2 two O are bonded, as a peroxide. The first starts lay within about 3.5 Å of the chosen O, and were followed wherever they relaxed to. At +1 one hole is trapped, within 4.2 Å of the chosen O, and may lie on other atoms. A single hole counts as trapped if two atoms have at least 0.45 of its spin in r²SCAN, by Hirshfeld's moments. r²SCAN tends to spread a hole, and to distort the film too little about it. It may find none where a hybrid would, and the hybrids' single points may bind one too weakly. That, or a missed form, would make the correlation energy U too low. So a hole was also relaxed in HSE06 directly, with the metals pushed back from one O near the defect, and the spin set there. It began from r²SCAN's lowest minimum, or from the form with no hole, and r²SCAN's starts may include its result. In \"HSE06, relaxed\", levels and comparisons between sites take the lower of the two forms, unless that hole went over 4.2 Å away. Where it's over 0.1 eV the lower, those comparisons leave out the other methods' values that involve this charge, as a film's means always do. They leave out those values in every method where HSE06's hole didn't stay at the defect, and r²SCAN's lies over 0.2 eV above one that spread or went elsewhere. A formation energy has the Fermi level at the same method's conduction edge and has Kumagai and Oba's correction for a charge's images. A level (q/q′) is the Fermi level at which those charges' lowest forms tie. Unless they say otherwise, levels are counted from the same method's conduction edge in the perfect cell, with its atoms at rest, so a positive one is in the band. The valence edge is that cell's highest filled level, and a level under it means that the holes would rather be in the band. Two charges' forms may lie at different places, and what is calculated from both then includes the energy of that move. The edges are from a 2×2×2 mesh through Γ. Electrons that spread over more than a quarter of the atoms are the band's, and give no value. Atoms' charges and spins, lengths and harmonic wavenumbers are r²SCAN's, the last with all but the defect's own atoms held. A free energy adds the ideal gases, those atoms' modes and an O₂'s spin states, less the chosen O's three modes for each O of the film that those atoms include or replace, and no other change in the film's vibrations or edges. To see whether the glass itself had relaxed, each of r²SCAN's forms was undone and relaxed, which can miss a gain. A form one hop away wasn't, and may include one. It's the end of a hop that was recorded, and others may end lower. In, Ga and Zn count as bonded to O, F or N within 2.65, 2.35 and 2.5 Å, and to Cl within 0.35 more. Two anions are bonded within 2.1 Å, or 2.3 with Cl. A metal's count of O leaves out an added O₂. Its bond to O is broken or made if it passes that length by 0.15 Å on both sides. Coordinates are in Å from the middle of the defect's anions, or from the O that has most of a lone hole, as are a form's distances to the chosen site and to other forms. The film's change leaves out any atom that is added or taken out, with its bonds.", "film's_making": "The film is modelled by 7 cubic, periodic and stoichiometric cells of 156 atoms, with no surface and no hydrogen of their own. A learned potential cooled each from a melt, at 10 K/ps from 1,900 to 700 K, at no pressure. 1 more of this film's cells was dropped for beginning to crystallise. r²SCAN relaxed the cells to zero pressure, though a cube keeps a shear stress of about 1 GPa, and aged them: it put a vacancy (neutral, and +2) or a proton at each O, or a hydride beside each metal atom, relaxed, undid that and relaxed again, and kept any form that was over 0.04 eV lower with no O–O or metal–metal bond. A wider search can still find lower ones. A sputtered or ALD film isn't made so, and its structure may differ.", "known_errors": "At 30 sites of ten such defects in three compositions, r²SCAN's search was repeated with up to twice the starts and other random shakes. Of their 55 forms, 51 kept their energy within 0.05 eV. The other four differed by 0.3 to 0.5 eV (20 to 35% of r²SCAN's mean gap), two each way, so a search can miss a lower form. In cells four times as large, relaxed again in r²SCAN at the lower cutoff and with no new search, 55 formation energies moved by 0.13 eV, and 39 levels by 0.12 (root mean squares; both about 9% of that gap). Those of charged added O, of two holes and of two trapped electrons moved by up to 0.5. One lone hole spread further there. At the same structures, 16 r²SCAN levels differed in VASP by 0.04 eV, and 47 formation energies by 0.08 (root mean squares; 3 and 6% of that gap). From each method's conduction edge, 27 two-electron levels of added O, and of N, F or Cl in an O's place, lay on average 0.60 eV higher in r²SCAN than in the RPA with G₀W₀'s edge, and 0.42 higher in HSE06 (20 and 14% of G₀W₀'s gap). DD-PBE0's and HISS's differed from the RPA's by 2 and 4% of it (root mean squares).", "lab_check": "No energy or level of this defect in an amorphous film was compared with a measurement, so those and their trends with composition are unchecked. We found no sound measured energy of a peroxide of In, Ga or Zn. In crystals, the enthalpies of making Li₂O₂, SrO₂ and BaO₂ from their metals' oxides and O₂ were compared with measured ones, at 298 K and with r²SCAN's harmonic modes. HSE06's were too high by 0.29 eV for each added O (a root mean square; 49% of their size), which misses our bar of 0.2 eV, DD-PBE0's by 49%, HISS's by 41% and r²SCAN's by 27%. HSE06's changes between metals were off by 17% of the measured changes, within our bar of 50%. In crystalline β-Ga₂O₃ a spin resonance is put down to a hole that traps itself on one O, though that is disputed. r²SCAN's search found none there, which is a miss. HSE06's direct relaxation was added after that, and so doesn't count, but traps one, with its level 0.14 eV (3% of the gap) over the valence edge. HSE06's gap of amorphous InGaZnO₄ is 21% under measured ones, and DD-PBE0's and HISS's are 8 to 9% over.", "cell": {"atoms": "In24 Zn48 O84", "side_Å": 12.53, "film's_density_g/cm³": 6.17}, "site": "cell 2, site 154, an O that was chosen for having the largest share of its cell's highest filled level in r²SCAN, though its defect then led to a lower form of the cell", "that_O_in_the_perfect_film": {"its_metals_(and_how_many_O_each_has)": "Zn at 1.89 Å (4 O), Zn at 2.00 Å (4 O), In at 2.17 Å (6 O), In at 2.51 Å (6 O)", "Bader_charge_e": -1.29, "electron's_potential_energy_over_the_mean_at_O_eV": 0.44, "atoms_within_3.5_Å_of_it_xyz": "O 0.00 0.00 0.00; Zn -1.88 0.21 0.14; Zn 1.52 0.66 1.12; In -0.06 -2.16 0.25; In 1.00 1.24 -1.93; O 2.52 0.87 -0.55; O 2.04 -2.11 0.50; O -2.46 -1.75 0.00; O -0.62 -2.05 2.31; O -0.27 -2.63 -1.88; O -0.93 1.33 -2.85; O 0.04 3.10 -1.10; In 2.90 -1.15 -1.18; O -2.81 1.70 -0.59; O -2.73 0.25 1.96; O 2.06 -0.24 2.81"}, "cell's_gap_eV": {"r²SCAN": 0.93, "HSE06": 2.01, "DD-PBE0": 2.69, "HISS": 2.93, "HSE06, relaxed": 2.07}, "calculated_static_permittivity_in_the_correction": 14.1, "charges": [{"charge": "+2", "starting_structures": "50, of which 2 shared their charge with a band, or had no bond to hold it", "it_is": "a peroxide ion", "bonds": ["O–O at 1.541 Å"], "its_anions": [{"atom": "O", "its_metals_(and_how_many_O_each_has)": "Zn at 2.11 Å (4 O), In at 2.16 Å (6 O), In at 2.32 Å (5 O)", "Bader_charge_e": -0.75}, {"atom": "O", "its_metals_(and_how_many_O_each_has)": "In at 2.22 Å (6 O), In at 2.34 Å (6 O)", "Bader_charge_e": -0.69}], "from_the_chosen_site_Å": 3.31, "film's_change": {"furthest_move": "O by 3.96 Å", "move_over_0.5_Å": "5 O, 4 Zn and 2 In", "bonds_broken": "3 In–O and 6 Zn–O", "bonds_made": "5 In–O and 5 Zn–O"}, "atoms_within_3.5_Å_xyz": "O -0.44 -0.63 0.09; O 0.44 0.63 -0.09; In -1.34 0.62 -1.42; Zn -1.46 -0.91 1.92; In 0.73 1.54 2.05; In 0.08 -2.76 -0.65; O 2.01 -1.86 -0.80; O -1.15 0.85 2.57; Zn 2.66 -1.29 0.87; O 2.49 0.25 1.98; O -2.69 1.83 -0.36; O -2.79 -1.68 0.84", "its_own_atoms'_wavenumbers_cm⁻¹": [780, 386, 365, 310, 242, 201], "formation_energy_eV": {"r²SCAN": 2.39, "HSE06": 2.79, "DD-PBE0": 3.4, "HISS": 3.84, "HSE06, relaxed": 2.81}, "of_which_the_images'_correction_in_r²SCAN_eV": 0.47}, {"charge": "+1", "starting_structures": "12, of which 5 spread the hole over many atoms, 3 shared their charge with a band, or had no bond to hold it and 2 trapped their charge on other atoms", "atoms_with_at_least_0.1_of_the_hole's_spin": [{"atom": "O", "its_metals_(and_how_many_O_each_has)": "Zn at 1.94 Å (4 O), In at 2.12 Å (6 O), In at 2.20 Å (5 O)", "Bader_charge_e": -1.06, "spin": 0.36}, {"atom": "O", "its_metals_(and_how_many_O_each_has)": "Zn at 1.91 Å (4 O), Zn at 1.96 Å (4 O), In at 2.22 Å (6 O), In at 2.55 Å (6 O)", "Bader_charge_e": -1.21, "spin": 0.14, "from_the_first_Å": 2.6}], "from_the_chosen_site_Å": 2.63, "film's_change": {"furthest_move": "O by 0.12 Å"}, "atoms_within_3.5_Å_xyz": "O 0.00 0.00 0.00; Zn -0.95 -0.19 1.68; In -1.46 0.43 -1.48; In 0.39 -2.06 -0.69; O -2.41 -0.82 0.52; O 2.30 -1.11 -0.96; O -0.63 -1.49 -2.41; Zn 2.83 -0.47 0.76; O -0.79 1.59 2.42; O -0.42 -2.92 1.04; O 2.57 1.26 1.44; O -2.38 2.26 -0.59; In 1.07 2.47 2.19", "formation_energy_eV": {"r²SCAN": 1.07, "HSE06": 1.7, "DD-PBE0": 2.01, "HISS": 2.22, "HSE06, relaxed": 1.56}, "of_which_the_images'_correction_in_r²SCAN_eV": 0.1, "the_hole_as_it_relaxed_in_HSE06_directly,_with_that_method's_lengths_and_spins": {"atoms_with_at_least_0.1_of_the_hole's_spin": [{"atom": "O", "its_metals_(and_how_many_O_each_has)": "Zn at 1.99 Å (4 O), In at 2.14 Å (6 O), In at 2.26 Å (5 O)", "spin": 0.7}, {"atom": "O", "its_metals_(and_how_many_O_each_has)": "Zn at 1.94 Å (4 O), Zn at 1.96 Å (4 O), In at 2.26 Å (6 O), In at 2.47 Å (6 O)", "spin": 0.18, "from_the_first_Å": 2.43}], "from_the_chosen_site_Å": 2.54, "from_the_other_charges'_forms_Å": {"+2": 0.9}, "film's_change": {"furthest_move": "O by 0.18 Å"}, "formation_energy_eV": {"HSE06, relaxed": 1.56}}}], "between_the_charges'_forms_in_r²SCAN_Å": {"+2 and +1": 0.9}, "levels_from_the_conduction_edge_eV": {"(+2/0)": {"r²SCAN": -1.2, "HSE06": -1.39, "DD-PBE0": -1.7, "HISS": -1.92, "HSE06, relaxed": -1.41}, "(+2/+1)": {"r²SCAN": -1.32, "HSE06": -1.09, "DD-PBE0": -1.39, "HISS": -1.62, "HSE06, relaxed": -1.25}, "(+1/0)": {"r²SCAN": -1.07, "HSE06": -1.7, "DD-PBE0": -2.01, "HISS": -2.22, "HSE06, relaxed": -1.56}}, "those_levels_over_the_valence_edge_eV": {"(+2/0)": {"r²SCAN": -0.27, "HSE06": 0.62, "DD-PBE0": 1.0, "HISS": 1.01, "HSE06, relaxed": 0.67}, "(+2/+1)": {"r²SCAN": -0.39, "HSE06": 0.92, "DD-PBE0": 1.31, "HISS": 1.31, "HSE06, relaxed": 0.82}, "(+1/0)": {"r²SCAN": -0.15, "HSE06": 0.32, "DD-PBE0": 0.68, "HISS": 0.71, "HSE06, relaxed": 0.51}}, "correlation_energy_U,_the_second_electron's_level_less_the_first's_eV": {"r²SCAN": 0.25, "HSE06": -0.6, "DD-PBE0": -0.63, "HISS": -0.6, "HSE06, relaxed": -0.32}, "notes": ["Adding this defect and undoing it lowered the cell by 0.42 eV in r²SCAN, so the search began again from the lower cell, in which the chosen O may have moved, and all values are counted from that.", "At charge +2, a lower form was kept from the search before that. Its film's change may include the difference between the two cells.", "In r²SCAN the level (+2/0) is under the valence edge, so that charge's holes would rather be in the band.", "In r²SCAN the level (+2/+1) is under the valence edge, so that charge's holes would rather be in the band.", "In r²SCAN the level (+1/0) is under the valence edge, so that charge's holes would rather be in the band."], "note_on_the_runs": "A run of rough relaxations has up to four, with the time of all and the steps of the longest.", "run_times": ["rough r²SCAN relaxations of a search, in our DFT code, 60 runs (156 atoms): 60 to 3,495 s each on 4 vCPUs (AMD EPYC, Intel Xeon).", "relaxations with a learned potential, and not DFT, 2 runs (156 atoms): 6 s each on one shared H100.", "r²SCAN relaxation and single point, in our DFT code, 5 runs (156 atoms): 129 to 596 s each on 8 vCPUs (AMD EPYC, Intel Xeon).", "single points in HSE06, DD-PBE0, HISS, with the search for lower states, in our DFT code, 3 runs (156 atoms): 39 to 131 s each on one H100.", "HSE06 relaxation and single point, in our DFT code, 4 runs (156 atoms): 24 to 51 s each on one H100.", "r²SCAN force constants by finite differences, in our DFT code, 2 runs (156 atoms): 183 to 341 s each on 8 vCPUs (AMD EPYC).", "rough r²SCAN relaxations of a search, in our DFT code (156 atoms): 37 s on 8 vCPUs (AMD EPYC).", "single points in r²SCAN, HSE06, DD-PBE0, HISS, with the search for lower states, in our DFT code (156 atoms): 118 s on one H100.", "single points in HSE06, with the search for lower states, in our DFT code (156 atoms): 36 s on one H100."]}